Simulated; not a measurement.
{"formula": "SrGe2F6", "space_group": "C2/m", "property": "large polarons", "method": {"name": "r²SCAN+rVV10, by Fröhlich's model and Feynman's solution of it, from the band masses, the Born charges and the vibrations at Γ, with the response to a field in r²SCAN", "program": "dft", "known_error": "In our tests on six simple semiconductors and halides, the electrons' coupling lay within 20% of the value that follows from measurements in five (listed by Devreese, arXiv:cond-mat/0004497) and was half of it in CuCl (whose measured phonon we took from memory), and holes, edges of d or f bands and compounds of Pb, Bi or Po weren't tested."}, "notes": ["Masses are in electron masses, at the polar phonons' energy from each band edge, and α is the Fröhlich coupling. The model leaves out short-range forces, which can trap a carrier whatever its α.", "Here k is in the reciprocal vectors of the cell that is given.", "The remaining notes are on the crystal's structure and ground state.", "The gap of a halide in r²SCAN+rVV10 is typically 25 to 35% too narrow, by our tests."], "caution": "Some of these results are doubtful; see the notes after them.", "structure": {"cell": {"a": 9.861, "b": 6.725, "c": 4.412, "beta": 79.77}, "sites": [["Sr", "2a", 0, 0, 0], ["Ge", "4i", 0.3339, 0, 0.4411], ["F", "4i", 0.1417, 0, 0.4185], ["F", "8j", 0.1388, 0.3026, 0.8517]], "relaxed_in": "r²SCAN+rVV10", "starting_structure": "a calculated one from the Alexandria database"}, "values": {"electron_frohlich_coupling": 4.27, "electron_polaron_binding_meV": 188, "electron_polaron_mass_m_e": 2.6, "hole_frohlich_coupling": 11.6, "hole_polaron_binding_meV": null, "hole_polaron_mass_m_e": null, "mean_longitudinal_polar_phonon_meV": 41}, "ground_state": {"method": "r²SCAN+rVV10", "program": "dft", "energy_above_hull_meV_per_atom": 96, "magnetic_order": "none"}, "notes_on_the_results": {"notes": ["ε∞ is 2.60 and ε₀ is 7.02, and 1/ε∞ − 1/ε₀, as a mean over directions, is 0.241. The longitudinal polar modes that screen most lie between 22 and 72 meV. One mean stands for them only roughly.", "Electrons, at a point near k = (0, 0.6, 0): the conductivity mass is 0.82, and α uses ⟨√m⟩² = 0.87. Summed over the polar modes, α is 4.27, and with a mean phonon of 41 meV the length √(ħ/2mω) is 10.3 Å. The polaron is bound by 188 meV, and its mass is 2.6.", "Holes, at the zone-boundary point k = (0, 0, 0.5): the conductivity mass is 4.6, and α uses ⟨√m⟩² = 6.5. Summed over the polar modes, α is 11.62, and with a mean phonon of 42 meV the length √(ħ/2mω) is 3.8 Å. The polaron is bound by 715 meV, and its mass is 3300. With the band's anisotropy, the coupling is taken to add to the polaron's mass as α = 14.67 would in a round band. By direction and band, the masses run from about 2.8 to 66 or more, so one mass stands for them only roughly. The polaron's binding and mass count as no value, since so strongly coupled a carrier may well trap itself and hop, which a large polaron's model doesn't describe.", "The lowest vibration at Γ, at 27 cm⁻¹, is too near zero to tell whether the crystal would distort.", "The remaining notes are on the crystal's structure and ground state.", "The crystal's relaxation moved far from the starting structure.", "The crystal's strongest bonds, judged by their lengths, formed layers before its relaxation, and now form a three-dimensional network."]}, "run_times": {"this_property": ["r²SCAN+rVV10 finite-difference Γ-point phonons with their ground state (9 atoms, 64 k-points): 32 s on 16 vCPUs (AMD EPYC).", "r²SCAN DFPT permittivity and Born charges with their ground state (9 atoms, 64 k-points, further k-points of its own for the field's response): 10 s on 16 vCPUs (AMD EPYC).", "r²SCAN+rVV10 single point with band energies, 2 runs (9 atoms, 64 k-points): 7 s (bands at 196 k-points) and 8 s (bands at 105 k-points) on 16 vCPUs (AMD EPYC).", "Together these used 15 vCPU-minutes."]}}